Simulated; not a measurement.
{"formula": "Sr2BiInO6", "space_group": "Pn-3", "property": "Bader charges", "method": {"name": "r²SCAN, with Bader's analysis of the density", "program": "our DFT code", "known_error": "In our tests on over 100 crystals, our DFT code's and VASP's mean charges of an element differed by 0.01 e in the median, and by about 0.3 e at most, in perchlorates, where our DFT code's match a calculation with all the electrons."}, "notes": ["A Bader charge is not an oxidation state: in a salt it's usually smaller, and in an alloy it also counts how the atoms share the space.", "Our own script averages the atoms' charges, and gives any maximum of the density on a bond between two like atoms of a non-metal or metalloid to those atoms.", "The values leave out spin–orbit coupling.", "The remaining notes are on the crystal's structure and ground state.", "The gap of an oxide of Zn, Cd, In or tetravalent Sn in r²SCAN is often half the real one."], "values": {"mean_charges_e": {"Sr": 1.65, "Bi": 2.61, "In": 2.0, "O": -1.32}, "mean_basin_volumes_Å3": {"Sr": 16.9, "Bi": 12.0, "In": 11.1, "O": 14.4}}, "structure": {"origin_choice": 2, "cell": {"a": 8.305}, "sites": [["Sr", "2a", 0.25, 0.25, 0.25], ["Sr", "6d", 0.25, 0.75, 0.75], ["Bi", "4b", 0, 0, 0], ["In", "4c", 0.5, 0.5, 0.5], ["O", "24h", 0.0324, 0.5385, 0.7467]], "relaxed_in": "r²SCAN", "starting_structure": "a calculated one from the Materials Project"}, "ground_state": {"method": "r²SCAN", "program": "our DFT code", "energy_above_hull_meV_per_atom": 30, "magnetic_order": "none"}, "notes_on_the_results": {"notes": ["The remaining notes are on the crystal's structure and ground state.", "The crystal lies 30 meV per atom above another structure of this formula, one from Alexandria in space group P2_1/c."]}, "run_times": {"this_property": ["Our DFT code, r²SCAN single point with Bader charges (40 atoms, 5×5×5 k-mesh): 25 s on 16 vCPUs (Intel Xeon)."]}}